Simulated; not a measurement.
{"formula": "CsXeF7", "space_group": "P2_13", "property": "electric field gradients and quadrupole couplings", "method": {"name": "r²SCAN", "program": "dft", "known_error": "In our tests on 74 crystals, 83 quadrupole couplings of various elements lay typically 10% from the measured ones, and within 25% four times in five, though small ones can be far off."}, "notes": ["The gradients are for atoms at rest. Vzz is the tensor's principal value of largest size. A coupling is the size of eQVzz/h, for the isotope's tabulated quadrupole moment Q (Stone, IAEA, INDC(NDS)-0833, 2021). A site's number counts its element's sites in the structure's order.", "Spin–orbit coupling is left out, which can move the gradients at and beside Xe. In our tests it moved some heavy elements' by next to nothing, and Bi's in Bi₂Se₃ by over half.", "The remaining notes are on the crystal's structure and ground state.", "The gap of a halide in r²SCAN is typically 25 to 35% too narrow, by our tests.", "With spin–orbit coupling a gap in r²SCAN is usually too narrow, so it needn't be nearer the real one than the gap without."], "caution": "The crystal's structure or ground state is in some doubt; see the notes after the results.", "structure": {"cell": {"a": 8.523}, "sites": [["Cs", "4a", 0.1008, 0.1008, 0.1008], ["Xe", "4a", 0.4024, 0.4024, 0.4024], ["F", "4a", 0.5432, 0.5432, 0.5432], ["F", "12b", 0.0868, 0.8208, 0.8464], ["F", "12b", 0.1082, 0.6986, 0.113]], "relaxed_in": "r²SCAN", "starting_structure": "a calculated one from the Materials Project"}, "values": {"sites": {"Cs": {"Vzz_1e21_V_per_m2": 1.07, "asymmetry": 0.0, "Vzz_axis": "along ⟨111⟩", "isotope": "133Cs", "quadrupole_coupling_size_MHz": 0.089, "highest_NQR_line_MHz": 0.019}, "Xe": {"Vzz_1e21_V_per_m2": -3.24, "asymmetry": 0.0, "isotope": "131Xe", "quadrupole_coupling_size_MHz": 8.94, "highest_NQR_line_MHz": 4.47}, "F1": {"Vzz_1e21_V_per_m2": 14.8, "asymmetry": 0.0}, "F2": {"Vzz_1e21_V_per_m2": 20.9, "asymmetry": 0.08}, "F3": {"Vzz_1e21_V_per_m2": 18.3, "asymmetry": 0.23}}}, "ground_state": {"method": "r²SCAN", "program": "dft", "energy_above_hull_meV_per_atom": 0, "magnetic_order": "none"}, "notes_on_the_results": {"notes": ["Among the atoms of Cs, Vzz lies along 4 different directions.", "The remaining notes are on the crystal's structure and ground state.", "The ground state's band edges weren't searched for again with spin–orbit coupling, so its gap with that may be too wide."]}, "run_times": {"this_property": ["r²SCAN single point with electric field gradients (36 atoms, 54 k-points): 37 s on 4 vCPUs (AMD EPYC)."]}}